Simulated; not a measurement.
{"formula": "BaNiHfS3", "space_group": "P2_1/m", "property": "magnetic ground state among collinear orders", "method": {"name": "r²SCAN", "program": "dft", "known_error": "On metals of V to Ni other than oxides and halides in our tests, it told rightly whether a magnet has a net moment or is an antiferromagnet in 82 of 96, made strong magnets' net moments 14% too large on average, and gave moments to 13 of 22 that have no magnetic order. Its competing phases and elements may have used any of our builds. Put on one zero, their energies agreed within 0.13 meV per atom in nine of ten, but about one magnetic run in fifty ended in another state."}, "notes": ["The moments are spins alone, and a site's is that within a sphere whose radius is about 0.4 of its atom's shortest bond.", "The values with spin–orbit coupling rest on a further run, with no atom moved and the spins started along c. All the others leave it out.", "The polarisation is averaged over about 0.1 eV.", "Moments that are too large can reverse the polarisation's sign, as they do in iron.", "In our tests r²SCAN made most magnetic metals' net moments too large, a few by over half. A weak moment can be several times too large, and even a large one may not be real."], "caution": "Some of these results are doubtful; see the notes after them.", "values": {"magnetic_order": "ferromagnetic", "kind_of_order_is_decided_in_this_method": false, "net_moment_μB_per_formula_unit": 0.09, "magnetisation_T": 0.008, "site_moments_μB": {"Ni": 0.1}, "spin_polarisation_at_fermi_level_percent": 1, "with_spin_orbit": {"net_spin_moment_μB_per_formula_unit": 0.11}, "without_it_on_the_same_k_points": {"net_spin_moment_μB_per_formula_unit": 0.11}}, "structure": {"cell": {"a": 8.2, "b": 3.778, "c": 8.794, "beta": 109.51}, "sites": [["Ba", "2e", 0.2146, 0.25, 0.2555], ["Ni", "2e", 0.0933, 0.25, 0.6073], ["Hf", "2e", 0.6933, 0.25, 0.1707], ["S", "2e", 0.1115, 0.25, 0.8662], ["S", "2e", 0.5369, 0.25, 0.8498], ["S", "2e", 0.791, 0.25, 0.4656]], "relaxed_in": "r²SCAN", "starting_structure": "a calculated one from the Alexandria database"}, "ground_state": {"method": "r²SCAN", "program": "dft", "energy_above_hull_meV_per_atom": 81}, "notes_on_the_results": {"notes": ["The magnetic order is undecided, since a rougher run with opposed spins, which are slight within the atomic spheres, ended near or below parallel spins and wasn't followed up. The values are for the lowest of the other states. DFT often gives a metal weak moments that the real one lacks, so this one's may not be real.", "No state is clearly lower than this one, of those found from seven collinear starts. One rougher run, whose opposed spins are slight within the atomic spheres, ended level with parallel spins, and isn't counted among the other states."]}}